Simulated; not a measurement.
{"formula": "AuRh5Se8", "space_group": "F-43m", "property": "orbital make-up of the electronic states", "method": {"name": "r²SCAN, with Löwdin's projections of the states", "program": "our DFT code", "known_error": "In our tests on 61 crystals, our DFT code and VASP agreed within 0.05 eV on a centre and 1 point on a share nine times in ten, but another choice of orbitals often changes a share by 10 to 60% of itself, and typically moves a centre by 0.1 eV, or by 0.3 for an early metal's d and 0.7 for a metal's p."}, "notes": ["Our DFT code projects the states on free atoms' orbitals, made orthogonal by Löwdin's method, and our own script averages over energy, so counts and shares are approximate.", "A shell's centre is the mean energy of the middle 80% of its filled states, over all its element's atoms, and its marks are the means around their 10% and 90% points. Its count includes its share of the bonds, so a formally empty shell has one too.", "Energies are from the Fermi level, and states are counted down to −12 eV, or −17 for Se 4p. A shell may have gaps between its marks, so its centre is a mean and needn't be a level. Weight in a distant band can pull a mark far out, and the centre too.", "Densities of states are of both spins, and are converged to about 5%, except beside narrow peaks and in dips. Those at the Fermi level are averaged over about 0.1 eV, so beside a steep edge they take in its tail.", "The rest of the states lies in shells that aren't named, such as most elements' outer s, or in no orbital, as between the atoms. Most metals' empty p shells aren't projected on, so their neighbours' counts and shares take in part of that weight.", "These states are calculated without spin–orbit coupling, which would split Au 5d and Se 4p.", "The remaining notes are on the crystal's structure and ground state.", "The magnetic orders were compared without spin–orbit coupling, which is strong on Rh, and can change which is lowest."], "caution": "The crystal's structure or ground state is in some doubt; see the notes after the results.", "values": {"filled_shells": {"Au 5d": {"electrons_per_atom": 9.5, "centre_eV": -4.38, "lower_mark_eV": -6.0, "upper_mark_eV": -2.2}, "Rh 4d": {"electrons_per_atom": 8.0, "centre_eV": -2.73, "lower_mark_eV": -5.3, "upper_mark_eV": -1.0}, "Se 4p": {"electrons_per_atom": 4.3, "centre_eV": -4.05, "lower_mark_eV": -6.2, "upper_mark_eV": -1.1}}, "states_at_the_fermi_level_per_eV_per_atom": 0.44, "mean_states_per_eV_per_atom_in_ranges_from_the_fermi_level": {"−1.5 to 0 eV": 0.64, "−0.3 to 0 eV": 0.46, "0 to 0.3 eV": 0.58, "0 to 1.5 eV": 0.37}, "shares_at_the_fermi_level_percent": {"Rh 4d": 46, "Se 4p": 45, "Au 5d": 2, "the rest": 7}, "states_at_the_fermi_level_per_eV_per_atom_of_its_element": {"Au 5d": 0.13, "Rh 4d": 0.57, "Se 4p": 0.35}}, "structure": {"cell": {"a": 10.432}, "sites": [["Au", "4a", 0, 0, 0], ["Rh", "4c", 0.25, 0.25, 0.25], ["Rh", "16e", 0.6253, 0.6253, 0.6253], ["Se", "16e", 0.3844, 0.3844, 0.3844], ["Se", "16e", 0.8607, 0.8607, 0.8607]], "relaxed_in": "r²SCAN", "starting_structure": "a calculated one from the Alexandria database"}, "ground_state": {"method": "r²SCAN", "program": "our DFT code", "energy_above_hull_meV_per_atom": 54, "magnetic_order": "antiferromagnetic"}, "notes_on_the_results": {"notes": ["Within 1.5 eV of the Fermi level the density of states, per eV and atom and averaged over about 0.1 eV, is highest (0.96) at −1.15 eV. Within 1.5 eV of the Fermi level it is lowest (0.036) at +0.75 eV.", "The remaining notes are on the crystal's structure and ground state.", "DFT often gives a metal weak moments that the real one lacks, so this one's may not be real."]}, "run_times": {"this_property": ["Our DFT code, r²SCAN single point with density of states (28 atoms, 100 k-points, 567-point k-mesh for the density of states, spin-polarised): 4.6 min on 16 vCPUs (Intel Xeon)."]}}